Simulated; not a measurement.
{"formula": "Sr2GeSe3", "space_group": "C2/c", "property": "refractive index and optical absorption", "method": {"name": "r²SCAN+rVV10 by independent particles, moved to HSE06's gap, without excitons, local fields, phonons or spin–orbit coupling", "program": "dft", "known_error": "In our tests on 54 crystals with direct gaps over 1.2 eV, it missed the refractive index measured below the gap by 3% on average, while Abbe numbers were about a quarter too high, and absorption near the edge was often only half the measured."}, "notes": ["The onsets share the error of HSE06's gap. In our tests on 150 semiconductors to which it gave 1 to 4 eV, HSE06 missed the measured gap by 0.3 eV on average, and was up to about 1 eV too narrow in ionic ones.", "Coordinates of k are in the reciprocal axes of the conventional cell.", "The remaining notes are on the crystal's structure and ground state.", "The gap in r²SCAN+rVV10 is typically 20 to 30% too narrow, by our tests."], "values": {"refractive_index_at_long_wavelengths": 2.61, "electronic_permittivity": 6.8, "refractive_index_at_589_nm": 2.86, "refractive_index_at_589_nm_by_polarisation": {"along b": 2.78, "perpendicular to the bc plane": 2.85, "along c": 2.95}, "birefringence_at_long_wavelengths": 0.137, "birefringence_at_589_nm": 0.165, "abbe_number": 7.4, "onset_of_direct_absorption_at_1_per_μm_eV": 2.94, "onset_above_band_gap_eV": 0.13, "onset_of_direct_absorption_at_10_per_μm_eV": 3.07, "direct_absorption_at_589_nm_per_μm": 0, "efficiency_of_an_ideal_solar_cell_0.5_μm_thick_by_direct_absorption_percent": 5.1}, "structure": {"cell": {"a": 13.571, "b": 6.158, "c": 8.595, "beta": 108.47}, "sites": [["Sr", "8f", 0.1687, 0.0014, 0.0843], ["Ge", "4e", 0, 0.4674, 0.25], ["Se", "4e", 0, 0.0554, 0.25], ["Se", "8f", 0.1567, 0.499, 0.5785]], "relaxed_in": "r²SCAN+rVV10", "starting_structure": "a calculated one from the Alexandria database"}, "ground_state": {"method": "r²SCAN+rVV10", "program": "dft", "energy_above_hull_meV_per_atom": 90, "magnetic_order": "none"}, "notes_on_the_results": {"notes": ["Every transition is moved up by 0.38 eV, which makes the least direct gap 2.92 eV, as in HSE06. The band gap in HSE06 is 2.81 eV, and without phonons nothing is absorbed between the two.", "The transition across r²SCAN+rVV10's least direct gap, at the zone-boundary point k = (0.5, 0.5, 0), is allowed: its Kane energy 2|p|²/m is 1.05 eV, as a mean over polarisations. That is summed over the 2 transitions within about 0.03 eV of the lowest. Another strong transition lies only 0.12 eV higher, and isn't counted.", "Some polarisation reaches 1 per μm at 2.92 eV, and at 3.06 eV all of them do, a spread of 0.14 eV. The first polarisation lies perpendicular to the bc plane and the last along c, 89° apart.", "Up to 10 eV, the mean ε₂, smoothed, has a peak of 14 at 4.6 eV.", "Sunlight (AM1.5G) offers 3.1 mA/cm² above the band gap of 2.81 eV, of which a film 500 nm thick on a mirror, with no reflection at its front, absorbs 2.2 by direct transitions. With only the radiative loss of a perfect absorber with that gap, a film's efficiency would be 5.1%."]}, "run_times": {"this_property": ["HSE06 single point with band energies (12 atoms, 30 k-points, bands at 5 k-points): 37 s on 16 vCPUs (AMD EPYC).", "r²SCAN+rVV10 single point with independent-particle optics, 2 runs (12 atoms, 50 k-points): 37 s (1 k-point for the optics, 46 empty bands) and 11 min (81 empty bands) on 4 vCPUs (AMD EPYC).", "Together these used 57 vCPU-minutes."]}}